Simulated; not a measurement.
{"material": "amorphous SiO₂/largely crystalline HfO₂ with an oxide layer of 75% La and 25% Dy", "family": "dipole layers between amorphous silica and largely crystalline hafnia", "design": {"dopant": "La", "codopant": "Dy", "share": 25}, "added_cations_1e14_per_cm2": {"Dy": 1.81, "La": 5.44}, "method": "Learned potentials made this structure. NEP89 quenched the two films, and PET-MAD relaxed them, and then, with every mass set to 25 u, melted the middle of the stack at 5000 K, held it at 3200 K for 4.5 ps, cooled it to 1400 K in 9 ps and then to 100 K, and relaxed it. r²SCAN in our DFT code at 500 eV (PAW, Γ point, dipole correction) then relaxed it for up to 12 steps, towards 0.12 eV/Å. Atoms tagged 0 stayed where the potentials put them, and those tagged 2 moved as one body. The undoped stacks' and crystalline oxides' values were calculated beforehand in our DFT code, with the same PAW files. A threshold shift is the vacuum step of a blank, which is the same stack with a layer of HfO₂, less this stack's. The learned potential is poor for open 4f shells, so it melted Y in place of Dy, and only the DFT relaxation tells the two apart. There Dy is trivalent, with its 4f electrons held in the core, so their levels are left out of the gap.", "check_against_measurements": "This method missed its check: for six elements, differences between mean shifts were 0.32 V off, where 0.25 was allowed and predicting no change gives 0.44. That supports a large change's direction, and not its size. The other quantities are unchecked. Measured with Dy alone, in other stacks: about −0.25 V from a 1 nm cap, of which an unknown share reached the interface (Van Elshocht et al., Journal of Vacuum Science and Technology B 27, 209, 2009).", "limits": "There is no silicon channel, gate metal or fixed charge, and the layer was put at the interface by hand. The potentials have no explicit long-range electrostatics. PET-MAD's energies favour large dipoles more than r²SCAN's do, so it probably exaggerates differences between layers. The slab's free faces can set its gap. The melt's height is fixed by an assumed volume for each oxide, which the added thickness mostly repeats.", "note": "This is one small glass. Its step scatters from glass to glass by 0.6 to 1.2 V, depending on the layer, so only the mean of many is a prediction. A state's shares are as our DFT code divides it among the atoms, and another division would give other shares.", "caution": "Some of these results are doubtful; see the notes after them.", "zero_of_the_shifts": "The blank only adds HfO₂ to HfO₂, which should shift nothing, yet its vacuum step lies 0.26 ± 0.05 V from that of the stack with no layer, for an unknown cause. So the zero of these shifts is unsure by about that much, and those from the blank were mostly more negative than the measured ones.", "threshold_shift_of_all_cells_V": {"mean": -0.62, "standard_error": 0.06, "cells": 127, "mean_from_the_stack_with_no_layer": -0.359}, "r2SCAN": {"vacuum_step_hafnia_less_silica_eV": -0.493, "slab_gap_eV": 4.265, "highest_filled_state_shares": {"O": 0.94, "Si": 0.0, "Hf": 0.03, "La": 0.02, "Dy": 0.0}, "lowest_empty_state_shares": {"O": 0.4, "Si": 0.0, "Hf": 0.6, "La": 0.0, "Dy": 0.0}, "threshold_shift_V": -1.402, "largest_force_left_eV_per_angstrom": 0.11, "dopants": {"Dy": {"effective_coordination_number": 5.61, "oxygen_bond_angstrom": 2.27, "share_of_its_oxygens_on_Si": 0.67, "share_of_its_oxygens_on_Hf": 0.25}, "La": {"effective_coordination_number": 5.61, "oxygen_bond_angstrom": 2.462, "share_of_its_oxygens_on_Si": 0.57, "share_of_its_oxygens_on_Hf": 0.46}}, "Si_O_Si_bridges": 39, "oxygens_on_one_Si": 17, "O_O_bonds": 0}, "structure_from_the_learned_potentials": {"cell_angstrom": [10.5, 10.5, 29.0], "elements": "O O O O Si Si O Si Si Si Si O O Si O O O O Si O O O Si O O O Si Si O Si Si Si Si O O O O Si O O O Si O Si O O O O Si O O O O O O Si Si O Si O O O O O Si O O O O Si O O Hf O O O O O O O O O O O O O O Hf O Hf O Hf O O Hf O O O O O Hf Hf O Hf O O O O O Hf O Hf Hf Hf O Hf O Hf O Hf O O O O O O Hf Hf Hf O Hf O O O Hf Hf Hf O O O O Hf Hf O O O O O La O La O La O O La La O O Dy O Dy La O", "tags": "11100110101111110100100100100100010101110111101110000011010011101010010111211112112221122211221212112121222222211222121212121112221211212112111211111111111111111111", "positions_angstrom": [[1.64, 4.713, 11.128], [0.372, 5.537, 13.323], [4.036, 8.717, 12.772], [1.158, 9.436, 7.097], [10.282, 9.322, 7.903], [7.688, 7.16, 11.436], [6.111, 10.415, 14.12], [3.871, 9.848, 6.411], [1.86, 5.16, 12.732], [7.702, 5.45, 6.363], [3.424, 0.419, 9.202], [4.425, 6.821, 10.919], [0.844, 6.824, 9.71], [10.04, 6.95, 13.241], [7.431, 2.304, 13.99], [2.688, 6.563, 12.836], [6.388, 6.367, 6.164], [1.09, 0.211, 11.76], [8.786, 3.986, 8.756], [4.925, 8.612, 6.241], [10.258, 4.521, 9.182], [4.45, 1.598, 8.733], [5.206, 7.167, 6.924], [9.137, 0.246, 13.991], [5.641, 7.363, 8.489], [8.546, 9.056, 5.323], [4.245, 7.133, 12.547], [4.771, 2.083, 7.22], [7.656, 3.997, 5.628], [1.134, 5.216, 9.654], [1.164, 9.407, 5.485], [3.706, 4.853, 7.82], [9.131, 0.048, 5.726], [4.823, 4.969, 9.028], [3.899, 6.18, 6.884], [8.093, 3.296, 10.031], [9.299, 10.493, 7.356], [8.513, 1.878, 10.763], [10.048, 2.557, 14.629], [10.211, 7.811, 14.545], [9.624, 7.906, 7.443], [10.389, 7.852, 10.467], [3.857, 0.064, 10.679], [8.981, 1.813, 13.655], [5.094, 1.758, 12.729], [0.422, 7.996, 5.077], [1.837, 0.923, 9.295], [6.833, 6.088, 10.56], [5.433, 6.31, 9.758], [3.931, 3.467, 6.988], [6.352, 2.299, 7.087], [4.395, 0.877, 6.176], [0.125, 0.099, 5.02], [2.744, 9.601, 5.227], [6.851, 8.348, 12.074], [0.63, 0.455, 10.285], [9.46, 7.758, 5.807], [0.265, 7.898, 12.028], [7.792, 2.586, 6.434], [8.871, 6.288, 5.587], [8.547, 6.547, 12.706], [9.26, 2.307, 12.139], [8.819, 7.64, 10.328], [8.246, 1.367, 5.444], [5.998, 1.548, 14.088], [8.867, 2.793, 7.645], [7.346, 0.828, 10.915], [2.251, 5.004, 8.518], [7.91, 5.144, 7.968], [3.956, 7.474, 16.714], [3.472, 9.816, 7.999], [0.142, 9.326, 9.568], [2.009, 2.562, 18.524], [3.402, 7.96, 18.22], [1.507, 9.505, 23.977], [5.941, 4.072, 17.966], [2.848, 6.301, 16.454], [6.066, 0.82, 18.212], [8.512, 5.993, 20.406], [6.75, 6.007, 23.98], [5.704, 9.328, 19.694], [5.692, 6.114, 19.635], [1.822, 7.755, 22.161], [9.565, 9.51, 23.928], [9.561, 6.014, 23.935], [8.65, 0.641, 18.425], [0.73, 4.346, 18.056], [5.602, 0.757, 23.549], [4.352, 4.264, 21.967], [8.194, 6.01, 22.458], [3.309, 0.644, 18.336], [4.518, 7.747, 19.961], [4.352, 0.757, 21.962], [7.077, 4.259, 22.164], [7.116, 5.936, 17.949], [7.076, 0.758, 22.164], [8.361, 2.436, 16.722], [4.308, 6.017, 23.926], [5.452, 6.865, 16.927], [4.126, 8.715, 15.707], [5.606, 4.259, 23.552], [4.677, 0.763, 19.809], [7.076, 7.759, 22.167], [4.719, 4.249, 19.781], [1.825, 0.757, 22.16], [9.604, 0.759, 21.974], [9.564, 2.508, 23.929], [6.751, 9.509, 23.98], [1.822, 4.261, 22.155], [2.94, 9.506, 22.444], [4.309, 9.51, 23.917], [9.953, 0.843, 19.925], [1.813, 9.538, 18.498], [0.359, 0.757, 23.555], [9.603, 4.261, 21.975], [5.601, 7.758, 23.553], [3.181, 9.465, 20.313], [0.36, 4.258, 23.556], [8.15, 7.658, 18.478], [0.357, 7.756, 23.559], [0.497, 5.977, 20.068], [1.506, 6.004, 23.978], [8.432, 9.472, 20.331], [1.506, 2.511, 23.972], [0.755, 0.891, 18.266], [3.3, 4.348, 18.355], [7.314, 2.498, 18.427], [2.942, 6.008, 22.447], [8.192, 9.509, 22.456], [4.309, 2.509, 23.916], [9.807, 4.336, 19.88], [6.75, 2.508, 23.976], [5.753, 2.535, 20.035], [0.513, 2.638, 20.035], [8.194, 2.508, 22.455], [9.708, 7.701, 19.858], [2.941, 2.51, 22.442], [3.241, 2.486, 20.211], [8.463, 2.53, 20.22], [9.604, 7.756, 21.974], [3.15, 6.095, 20.255], [1.88, 6.008, 18.571], [7.351, 9.614, 18.472], [4.351, 7.757, 21.964], [1.675, 9.733, 16.457], [2.65, 2.531, 16.565], [7.678, 9.431, 16.511], [5.135, 2.127, 15.345], [2.788, 1.846, 12.451], [8.498, 4.444, 18.334], [6.69, 8.101, 14.797], [7.799, 5.893, 16.097], [4.07, 4.173, 15.946], [9.811, 1.267, 9.909], [2.686, 0.529, 14.17], [9.685, 0.34, 16.178], [9.486, 4.275, 16.036], [5.246, 6.494, 13.628], [0.413, 9.526, 19.99], [5.701, 10.219, 11.834], [2.592, 3.991, 13.53], [3.677, 0.554, 16.097], [1.937, 8.931, 14.038], [0.744, 7.703, 18.302]]}, "structure_after_r2SCAN": {"cell_angstrom": [10.5, 10.5, 29.0], "elements": "O O O O Si Si O Si Si Si Si O O Si O O O O Si O O O Si O O O Si Si O Si Si Si Si O O O O Si O O O Si O Si O O O O Si O O O O O O Si Si O Si O O O O O Si O O O O Si O O Hf O O O O O O O O O O O O O O Hf O Hf O Hf O O Hf O O O O O Hf Hf O Hf O O O O O Hf O Hf Hf Hf O Hf O Hf O Hf O O O O O O Hf Hf Hf O Hf O O O Hf Hf Hf O O O O Hf Hf O O O O O La O La O La O O La La O O Dy O Dy La O", "tags": "11100110101111110100100100100100010101110111101110000011010011101010010111211112112221122211221212112121222222211222121212121112221211212112111211111111111111111111", "positions_angstrom": [[1.577, 4.748, 11.104], [0.278, 5.645, 13.282], [4.135, 8.726, 12.757], [1.158, 9.436, 7.097], [10.282, 9.322, 7.903], [7.648, 7.213, 11.391], [5.947, 10.723, 13.99], [3.871, 9.848, 6.411], [1.759, 5.293, 12.676], [7.702, 5.45, 6.363], [3.406, 0.426, 9.186], [4.382, 6.791, 10.894], [0.799, 6.848, 9.677], [9.981, 7.088, 13.212], [7.395, 2.538, 13.662], [2.54, 6.718, 12.695], [6.388, 6.367, 6.164], [1.077, 0.281, 11.718], [8.786, 3.986, 8.756], [4.925, 8.612, 6.241], [10.255, 4.515, 9.161], [4.45, 1.598, 8.733], [5.206, 7.167, 6.924], [8.969, 0.347, 13.745], [5.641, 7.363, 8.489], [8.546, 9.056, 5.323], [4.149, 7.14, 12.504], [4.771, 2.083, 7.22], [7.656, 3.997, 5.628], [1.109, 5.246, 9.621], [1.164, 9.407, 5.485], [3.706, 4.853, 7.82], [9.131, 0.048, 5.726], [4.829, 4.959, 9.017], [3.899, 6.18, 6.884], [8.042, 3.302, 9.991], [9.299, 10.493, 7.356], [8.519, 1.885, 10.68], [9.932, 2.59, 14.546], [10.153, 7.975, 14.488], [9.624, 7.906, 7.443], [10.341, 7.886, 10.422], [3.804, 0.047, 10.657], [8.919, 1.927, 13.469], [5.078, 2.002, 12.419], [0.422, 7.996, 5.077], [1.829, 0.956, 9.246], [6.814, 6.092, 10.561], [5.419, 6.304, 9.752], [3.931, 3.467, 6.988], [6.352, 2.299, 7.087], [4.395, 0.877, 6.176], [0.125, 0.099, 5.02], [2.744, 9.601, 5.227], [6.777, 8.389, 11.993], [0.62, 0.493, 10.239], [9.46, 7.758, 5.807], [0.194, 7.993, 11.975], [7.792, 2.586, 6.434], [8.871, 6.288, 5.587], [8.5, 6.634, 12.676], [9.348, 2.39, 11.986], [8.772, 7.678, 10.27], [8.246, 1.367, 5.444], [5.928, 1.852, 13.818], [8.867, 2.793, 7.645], [7.378, 0.819, 10.866], [2.251, 5.004, 8.518], [7.91, 5.144, 7.968], [3.728, 7.748, 16.494], [3.472, 9.816, 7.999], [0.138, 9.348, 9.549], [1.774, 2.834, 18.141], [3.089, 8.209, 17.954], [1.212, 9.764, 23.651], [5.678, 4.35, 17.718], [2.629, 6.614, 16.108], [5.723, 1.058, 17.826], [8.19, 6.226, 20.025], [6.454, 6.266, 23.654], [5.408, 9.583, 19.382], [5.417, 6.35, 19.417], [1.526, 8.014, 21.834], [9.27, 9.769, 23.601], [9.266, 6.273, 23.608], [8.35, 0.908, 18.122], [0.464, 4.588, 17.699], [5.307, 1.016, 23.222], [4.057, 4.523, 21.641], [7.899, 6.27, 22.132], [3.029, 0.872, 18.032], [4.242, 7.981, 19.657], [4.056, 1.016, 21.636], [6.782, 4.518, 21.838], [6.905, 6.183, 17.827], [6.781, 1.018, 21.838], [7.941, 2.661, 16.37], [4.012, 6.276, 23.599], [5.202, 7.134, 16.796], [3.977, 9.011, 15.541], [5.31, 4.518, 23.226], [4.378, 1.0, 19.501], [6.78, 8.018, 21.84], [4.43, 4.483, 19.479], [1.53, 1.016, 21.834], [9.309, 1.018, 21.648], [9.268, 2.768, 23.603], [6.455, 9.768, 23.654], [1.527, 4.52, 21.828], [2.644, 9.766, 22.118], [4.013, 9.769, 23.591], [9.679, 1.133, 19.605], [1.551, 9.812, 18.182], [0.064, 1.016, 23.229], [9.308, 4.52, 21.649], [5.306, 8.017, 23.226], [2.893, 9.726, 20.004], [0.065, 4.517, 23.23], [7.915, 7.954, 18.196], [0.062, 8.015, 23.232], [0.207, 6.224, 19.741], [1.211, 6.263, 23.652], [8.142, 9.741, 20.024], [1.211, 2.77, 23.645], [0.48, 1.172, 17.928], [3.024, 4.66, 18.051], [7.014, 2.734, 18.11], [2.647, 6.268, 22.121], [7.897, 9.768, 22.13], [4.014, 2.768, 23.59], [9.55, 4.563, 19.561], [6.455, 2.767, 23.65], [5.468, 2.752, 19.719], [0.253, 2.902, 19.715], [7.899, 2.767, 22.128], [9.46, 7.976, 19.539], [2.646, 2.769, 22.116], [2.962, 2.751, 19.864], [8.184, 2.782, 19.913], [9.309, 8.015, 21.648], [2.847, 6.374, 19.946], [1.594, 6.263, 18.248], [7.062, 9.874, 18.198], [4.056, 8.016, 21.638], [1.436, 9.973, 16.144], [2.609, 2.775, 16.296], [7.415, 9.625, 16.255], [5.081, 2.524, 15.032], [2.784, 2.07, 12.274], [8.243, 4.625, 18.014], [6.445, 8.218, 14.685], [7.493, 6.182, 15.918], [3.977, 4.546, 15.624], [9.804, 1.274, 9.809], [2.787, 0.748, 13.957], [9.479, 0.432, 15.937], [9.111, 4.446, 15.729], [4.998, 6.383, 13.647], [0.125, 9.808, 19.654], [5.664, 10.304, 11.789], [2.542, 4.164, 13.473], [3.766, 0.886, 15.891], [1.883, 9.184, 13.914], [0.458, 7.972, 17.993]]}, "notes_on_the_results": {"known_limit": "Where our DFT code holds a lanthanide's 4f shell in the core, it uses pslibrary's PAW files with an added f projector. That projector was set by agreement with VASP, so a repeat in VASP isn't wholly independent. "}, "run_times": ["melt and quench of 2 cells with the learned potential PET-MAD, 64 runs (164 atoms): 2,838 to 6,521 s each on 4 vCPUs (AMD EPYC, Intel Xeon).", "r²SCAN relaxation in our DFT code, 127 runs (164 atoms): 148 to 838 s each on 16 vCPUs (AMD EPYC, Intel Xeon).", "HSE06 single point in our DFT code, 4 runs (164 atoms): 502 to 893 s each on 16 vCPUs (AMD EPYC, Intel Xeon)."]}